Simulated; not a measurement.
{"formula": "HfTaNb2", "space_group": "P4/mmm", "property": "optical response and colour of a metal", "method": {"name": "r²SCAN", "program": "dft", "known_error": "In our tests on 21 metals, its reflectance near 633 nm missed the measured one by 4 percentage points in the median, but by 19 to 28 in copper, TiN and AuAl₂, and in an earlier test by 38 in VN."}, "notes": ["The spectrum is that of independent particles, without local fields or spin–orbit coupling. The free electrons' damping isn't calculated, but taken as 0.1 eV. The transitions between bands are smeared by 0.1 eV, and their lifetimes, which would smooth peaks and dips, are left out.", "A reflectance is a flat surface's at normal incidence, and the colour is that of its mirror reflection in daylight. They and ε are means over polarisations. The film is free-standing and has that mean ε, and the sunlight is AM1.5G. The sphere is far smaller than the wavelength, and a value for a range is a mean over photon energy. The dip is the lowest clear local minimum from 390 to 750 nm, and its place is only rough.", "The lowest plasmon is taken as the first energy at which ε₁ rises through zero with an ε₂ under 2, or under 5 if that zero is sharp. The strongest peak of energy loss can lie far higher. Over 8 eV ε₁ often grazes zero, so the plasmon can be many eV wide, and another zero could have counted. Its energy hasn't been tested against measurement."], "structure": {"cell": {"a": 3.335, "c": 6.854}, "sites": [["Hf", "1a", 0, 0, 0], ["Ta", "1b", 0, 0, 0.5], ["Nb", "2h", 0.5, 0.5, 0.271]], "relaxed_in": "r²SCAN", "starting_structure": "a calculated one from the Alexandria database"}, "values": {"unscreened_plasma_energy_of_free_electrons_eV": 6.9, "least_unscreened_plasma_energy_over_polarisations_eV": 5.95, "polarisation_of_plasmon_and_onset": "across c", "lowest_plasmon_eV": 13.19, "interband_onset_eV": null, "reflectance_percent": {"450 nm": 44, "550 nm": 46, "633 nm": 66, "650 nm": 68}, "permittivity_at_633_nm": {"ε1": -9.0, "ε2": 11}, "dip_in_reflectance": {"wavelength_nm": 510, "reflectance_percent": 42}, "interband_ε2": {"0.5 eV": 65, "0.75 eV": 36, "1 eV": 37, "1.25 eV": 24, "1.5 eV": 20, "2 eV": 10, "3 eV": 16, "5 eV": 17}, "plasmonic_quality_−ε1/ε2_at_633_nm": 0.8, "colour_CIELAB": {"L*": 76, "a*": 13, "b*": 6, "C*": 14}, "sunlight_absorbed_by_an_opaque_piece_percent": 32, "daylight_through_a_10_nm_film_percent": 38, "width_of_hyperbolic_range_eV": 0.0, "absorption_of_a_small_sphere_in_water_um2_per_um3": {"400 to 700 nm": 18, "700 to 1350 nm": 3.3}, "mean_interband_ε2_from_800_to_2500_nm": 33}, "ground_state": {"method": "r²SCAN", "program": "dft", "energy_above_hull_meV_per_atom": 68, "magnetic_order": "none"}, "notes_on_the_results": {"notes": ["The free electrons' plasma energy is 6.90 eV (7.3 across c and 5.9 along c). The plasmon is given for light polarised across c, where the crystal conducts best. That polarisation's ε₁ first rises through zero at 2.35 eV, but with an ε₂ of 9.6 that is too damped to count as a plasmon. The lowest zero that is sharp, or has little loss, is the plasmon at 13.19 eV.", "Up to 8 eV, the mean ε₂ of the transitions between bands has local peaks of 16 at 3.1 eV and 19 at 4.7 eV. For light polarised across c, the ε₂ of the transitions between bands is already over 1 at 0.3 eV, the lowest energy that is looked at, so no onset is given. A clear window, in which it stays under 1 just above the plasmon, is looked for only where the plasmon lies under 5 eV.", "At 633 nm, depending on the polarisation, it reflects 67% across c and 63% along c, a contrast of 4 points.", "Between 0.5 and 5 eV, a small sphere of it in water absorbs with its most prominent peak at 2.21 eV, where its cross-section for each volume is 24 μm² per μm³ and ε is −2.7 + 8.9i for the polarisation that absorbs most. By 5 eV that cross-section has risen further, to 31. The sphere's plasmon needs ε₁ near −3.5 and a small ε₂.", "From 3.14 eV to 3.25 eV, ε₁ is negative for one polarisation and positive for another. But to count as hyperbolic it has to be larger in size than ε₂ in both, and no such range is 0.05 eV wide. Within that stretch it comes nearest at 3.20 eV, where ε is 2.2 + 16i across c and −0.07 + 15i along c."]}, "run_times": {"this_property": ["r²SCAN single point with independent-particle optics (4 atoms, 810 k-points, 405-point k-mesh for the optics, 78 bands, k·p interpolation between the k-points): 24 s on 4 vCPUs (AMD EPYC)."]}}